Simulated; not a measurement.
{"formula": "MnNi2PdPt", "space_group": "P2_1/m", "property": "plasma frequency and Fermi velocity", "method": {"name": "r²SCAN", "program": "The DFT code and BoltzTraP2 26.3.1", "known_error": "In our tests on 28 metals, its plasma frequencies missed the measured ones by 13% in the median and were mostly too high, most of all in the magnets Fe and FeSn, at 1.7 and 2.6 times the measured."}, "notes": ["The sums over the Fermi surface are at 300 K, without spin–orbit coupling. The plasma frequency is Drude's, unscreened. All electrons are taken to have one mean free path λ, which isn't calculated. Correlations that make electrons heavier are left out.", "These are the figures of the magnetic order that is given, and can change much with that order.", "The remaining notes are on the crystal's structure and ground state.", "r²SCAN can give a metal moments that are too large, or that the real one lacks, and can choose the wrong order."], "caution": "Some of these results are doubtful; see the notes after them.", "values": {"plasma_frequency_eV": 4.56, "rms_fermi_velocity_1e5_m_per_s": 3.84, "resistivity_times_mean_free_path_1e-16_ohm_m2": 12.3, "lowest_plasma_frequency_eV": 4.38, "highest_plasma_frequency_eV": 4.67, "resistivity_times_mean_free_path_along_best_axis_1e-16_ohm_m2": 11.4, "resistivity_times_mean_free_path_along_worst_axis_1e-16_ohm_m2": 14.6, "spin_polarisation_of_current_percent": 62}, "structure": {"cell": {"a": 5.871, "b": 3.785, "c": 5.939, "beta": 90.08}, "sites": [["Mn", "2e", 0.0612, 0.25, 0.3283], ["Ni", "2e", 0.4566, 0.25, 0.1399], ["Ni", "2e", 0.8366, 0.25, 0.9536], ["Pd", "2e", 0.6567, 0.25, 0.5574], ["Pt", "2e", 0.2373, 0.25, 0.7652]], "relaxed_in": "r²SCAN", "starting_structure": "a calculated one from the Alexandria database"}, "ground_state": {"method": "r²SCAN", "program": "dft", "energy_above_hull_meV_per_atom": 98, "magnetic_order": "ferromagnetic"}, "notes_on_the_results": {"notes": ["The plasma frequency is 4.67 eV at 2° from c, 4.61 along b and 4.38 at 2° from the normal to the bc plane, with a root mean square of 4.56.", "The resistivity times λ is 14.6 × 10⁻¹⁶ Ω m² at 19° from the normal to the bc plane and 11.4 across that direction, with a harmonic mean of 12.3.", "The mean plasma frequency is 4.11 eV for the majority spin and 1.98 eV for the minority spin, which add in squares. In these sums the two spins have 0.15 and 0.56 states per eV and atom, with root-mean-square velocities of 7.52 and 1.88 × 10⁵ m/s. With one relaxation time, the current's spin polarisation is 62%, in favour of the majority spin.", "A check of the slopes at some points suggests that the interpolation makes the plasma frequency about 3% too low."]}, "run_times": {"this_property": ["r²SCAN single point with band energies, 41 runs (10 atoms, 648 k-points, spin-polarised): from 21 s (bands at 366 k-points) to 98 s (bands at 380 k-points) on 16 vCPUs, summing to 39 min.", "BoltzTraP2, band interpolation and Boltzmann transport, 4 runs (10 atoms, 16 bands): from 22 s (154 irreducible k-points) to 85 s (3,050 irreducible k-points) on 4 vCPUs (AMD EPYC), summing to 2.7 min.", "BoltzTraP2, band interpolation and Boltzmann transport (10 atoms, 16 bands, 8,748 irreducible k-points): 3.9 min on 32 vCPUs (AMD EPYC).", "Together these used 13 vCPU-hours."]}}